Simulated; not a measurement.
{"material": "amorphous Al₅₅Ba₃₅B₁₀ oxide", "nominal_atomic_percent": {"Al": 23.66, "B": 4.3, "Ba": 15.05, "O": 56.99}, "how_its_cells_were_made": "The learned potential PET-MAD-S 1.6 cooled 6 melts of about 100 atoms (starting temperature 4000 to 4400 K) at 110 to 120 K/ps, with its pressure corrected to DFT's, to 45% of their starting temperature, and then to 300 K in a few ps. VASP, in r²SCAN+rVV10 without spin, then relaxed each glass's atoms and volume at 0 K. Springs kept the hot anions from pairing. So fast a quench leaves more disorder than a real glass has, and the composition may really crystallise or unmix.", "cell": "Number 6 of 6. One cell's values scatter about the glass's.", "atoms_in_the_cell": {"Al": 24, "B": 4, "Ba": 15, "O": 57}, "structure": {"method": "A learned potential's quench, last relaxed in r²SCAN+rVV10 by our DFT code.", "cubic_cell_side_angstrom": 11.601, "positions_angstrom": {"Al": [[5.56, 5.92, 3.34], [9.2, 0.62, 2.69], [1.87, 0.96, 0.29], [4.2, 10.78, 0.85], [9.53, 9.59, 10.98], [7.67, 5.69, 5.79], [11.55, 10.24, 1.39], [0.03, 1.56, 2.45], [6.59, 3.63, 3.54], [8.75, 1.01, 11.3], [2.22, 3.51, 7.41], [3.39, 9.81, 6.23], [1.98, 8.31, 0.76], [6.46, 9.43, 6.21], [0.87, 2.89, 5.03], [9.28, 3.46, 1.63], [11.52, 7.59, 9.82], [7.17, 0.83, 5.05], [3.33, 2.83, 10.05], [4.69, 6.92, 6.2], [9.24, 2.73, 6.45], [5.67, 0.83, 9.92], [1.76, 7.42, 6.97], [11.31, 1.95, 7.65]], "B": [[1.26, 5.47, 5.42], [6.66, 6.22, 8.31], [8.85, 8.16, 5.06], [5.3, 11.53, 7.2]], "Ba": [[5.93, 1.71, 1.23], [3.66, 1.03, 4.04], [2.62, 4.39, 2.01], [0.23, 10.52, 5.1], [5.78, 8.93, 9.95], [6.86, 3.25, 8.5], [11.55, 3.74, 10.79], [3.14, 6.16, 9.83], [8.85, 11.19, 8.19], [11.25, 6.91, 2.85], [3.78, 8.55, 3.16], [8.4, 6.27, 11.3], [10.44, 5.51, 7.63], [1.25, 10.61, 9.26], [7.51, 9.38, 2.26]], "O": [[6.94, 9.49, 7.83], [4.09, 10.95, 7.38], [10.05, 4.99, 1.47], [5.07, 11.2, 10.96], [2.24, 6.76, 1.55], [5.11, 4.26, 2.77], [4.84, 8.72, 5.94], [8.27, 0.02, 3.99], [7.59, 8.78, 5.06], [6.21, 2.08, 4.28], [10.64, 6.12, 10.17], [9.9, 8.7, 4.42], [10.02, 2.24, 2.74], [1.09, 9.12, 2.11], [10.49, 8.98, 9.62], [1.05, 1.67, 3.82], [10.95, 2.66, 5.94], [7.9, 5.77, 8.56], [5.01, 2.38, 10.37], [8.42, 4.22, 6.29], [8.23, 0.41, 1.28], [0.86, 11.14, 0.21], [0.71, 7.14, 8.3], [1.16, 6.84, 5.33], [9.33, 2.64, 0.04], [1.52, 4.99, 6.67], [1.3, 8.08, 10.78], [2.28, 2.51, 5.98], [2.86, 10.47, 4.74], [5.26, 10.7, 2.23], [2.69, 4.06, 11.12], [0.82, 3.04, 8.38], [3.47, 9.23, 0.51], [5.72, 6.41, 9.26], [10.89, 11.5, 2.52], [1.92, 9.17, 6.89], [7.65, 3.4, 2.21], [2.32, 1.39, 10.26], [6.28, 6.28, 6.87], [0.89, 2.19, 1.11], [3.28, 0.66, 1.3], [9.67, 11.32, 10.6], [10.2, 9.22, 0.96], [0.96, 4.59, 4.39], [3.4, 6.88, 7.32], [7.95, 8.84, 11.12], [3.54, 3.67, 8.49], [6.01, 11.27, 5.95], [5.82, 0.74, 8.14], [6.91, 5.2, 4.31], [8.93, 6.89, 5.64], [8.1, 1.46, 6.35], [7.36, 1.16, 10.23], [4.41, 6.36, 4.59], [5.99, 7.22, 2.31], [11.4, 0.23, 7.46], [9.71, 2.56, 8.17]]}}, "density": {"method": "The volume that VASP's r²SCAN+rVV10 gave after the learned potential's quench.", "known_error": "It was 4% from the measured density (root mean square) in 45 oxide glasses and dense films.", "g_per_cm3": 3.9}, "thermal_conductivity": {"method": "Calculated by the harmonic theory of Allen and Feldman, in r²SCAN+rVV10 without spin, by our plane-wave PAW DFT code. That relaxed the cell's atoms again at its volume, to 0.003 eV/Å, and found its force constants by perturbation theory, at 500 eV and Γ. They were interpolated to 4×4×4 wavevectors, with the long-ranged forces of the Born charges. A mode's diffusivity sums its couplings to the others by the heat flux, and we gave that sum's delta function a Gaussian's standard deviation of 1.2 meV, which is four spacings of the lower half of the modes. The modes have Bose–Einstein statistics, and the structure is frozen at every temperature. Anharmonicity, the long free paths of sound waves, any electrons' heat and a film's interfaces are left out.", "known_error": "It usually reads low, and it failed its check on films. For about 55 bulk oxide glasses at room temperature, it gave a median 0.8 of the measured value, and 0.65 to 1.1 for eight in ten. About a quarter of those were measured as diffusivities, which we multiplied by our own heat capacities. For 19 oxide and nitride films the median was 0.8 too, but that range was 0.5 to 1.6, and it predicted the changes between one laboratory's films no better than assuming none. In–Zn and In–Ga–Zn oxides read 0.45 to 0.75, and no oxide of Hf or Zr could be checked. Other temperatures are nearly unchecked, and the cold values can be much lower still, as Si₃N₄'s was at 100 K.", "at_300_k_w_per_m_k": 0.591, "along_x_y_and_z_at_300_k_w_per_m_k": [0.628, 0.605, 0.538], "by_temperature_w_per_m_k": {"100 K": 0.327, "150 K": 0.432, "200 K": 0.504, "250 K": 0.554, "300 K": 0.591, "400 K": 0.637, "500 K": 0.664, "600 K": 0.681}}, "dielectric_response": {"method": "Perturbation theory in r²SCAN+rVV10 by our DFT code, on a shifted 2×2×2 mesh, with the ions' part from the harmonic modes at Γ. One soft mode can dominate that part in a cell.", "known_error": "These weren't themselves checked against measurements. In 356 oxide cells both constants were a median 2% above those of a method in VASP, whose static constant erred by about 25% against measured oxides. That one was 1.6 to 1.8 times too high for five of nine films with much La or Zr, and only 0.4 to 0.6 of the four highest measured constants, those of Nb₂O₅, SrTa₂O₆, LaLuO₃ and a bismuth borate.", "electronic_dielectric_constant": 2.83, "static_dielectric_constant": 10.6, "mean_born_charges_e": {"Al": 2.51, "B": 2.06, "Ba": 2.58, "O": -1.88}}, "run_times": ["r²SCAN+rVV10 relaxation, perturbation theory with a field and Allen–Feldman sums in our DFT code (100 atoms): 463 s on 16 vCPUs (AMD EPYC)."]}